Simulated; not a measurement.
{"formula": "AgGaSeS", "space_group": "I2_12_12_1", "property": "Bader charges", "method": {"name": "r²SCAN, with Bader's analysis of the density", "program": "our DFT code", "known_error": "In our tests on over 100 crystals, our DFT code's and VASP's mean charges of an element differed by 0.01 e in the median, and by about 0.3 e at most, in perchlorates, where our DFT code's match a calculation with all the electrons."}, "notes": ["A Bader charge is not an oxidation state: in a salt it's usually smaller, and in an alloy it also counts how the atoms share the space.", "Our own script averages the atoms' charges, and gives any maximum of the density on a bond between two like atoms of a non-metal or metalloid to those atoms.", "The remaining notes are on the crystal's structure and ground state.", "r²SCAN puts Cu's and Ag's filled d levels too high, so such a compound's gap is typically 0.6 to 1.1 eV too narrow, and can close."], "values": {"mean_charges_e": {"Ag": 0.4, "Ga": 1.21, "Se": -0.73, "S": -0.88}, "mean_basin_volumes_Å3": {"Ag": 22.3, "Ga": 13.6, "Se": 30.2, "S": 26.2}}, "structure": {"cell": {"a": 5.77, "b": 5.988, "c": 10.69}, "sites": [["Ag", "4c", 0, 0.25, 0.1057], ["Ga", "4c", 0, 0.25, 0.6228], ["Se", "4a", 0.2737, 0, 0.25], ["S", "4b", 0.25, 0.5466, 0]], "relaxed_in": "r²SCAN", "starting_structure": "a calculated one from the Open Quantum Materials Database"}, "ground_state": {"method": "r²SCAN", "program": "our DFT code", "energy_above_hull_meV_per_atom": 4, "magnetic_order": "none"}, "run_times": {"this_property": ["Our DFT code, r²SCAN single point with Bader charges (8 atoms, 240 k-points): 19 s on 4 vCPUs (Intel Xeon)."]}}